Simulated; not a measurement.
{"formula": "Na3Gd(BO3)2", "space_group": "P2_1/c", "property": "a calculation that gave no result", "of": {"calculation": "magnetocrystalline anisotropy", "settings": {"functional": "r2SCAN", "self-consistent": true}}, "method": {"name": "magnetocrystalline anisotropy, for the crystal as relaxed in r²SCAN", "program": "dft"}, "notes": ["The remaining notes are on the crystal's structure and ground state.", "The gap in r²SCAN is typically 20 to 30% too narrow, by our tests.", "r²SCAN can choose the wrong magnetic order, or give one to a crystal that really has none."], "caution": "The crystal's structure or ground state is in some doubt; see the notes after the results.", "structure": {"cell": {"a": 6.509, "b": 8.681, "c": 11.936, "beta": 122.56}, "sites": [["Na", "4e", 0.0779, 0.1846, 0.1034], ["Na", "4e", 0.0845, 0.0575, 0.3903], ["Na", "4e", 0.3284, 0.7332, 0.8453], ["Gd", "4e", 0.489, 0.6153, 0.6454], ["B", "4e", 0.0825, 0.1017, 0.8631], ["B", "4e", 0.3698, 0.5696, 0.1276], ["O", "4e", 0.1184, 0.6044, 0.629], ["O", "4e", 0.1247, 0.2165, 0.7978], ["O", "4e", 0.2511, 0.5187, 0.4157], ["O", "4e", 0.2881, 0.0788, 0.6184], ["O", "4e", 0.3213, 0.655, 0.0193], ["O", "4e", 0.4976, 0.6367, 0.2527]], "relaxed_in": "r²SCAN", "starting_structure": "a measured one from the Crystallography Open Database"}, "ground_state": {"method": "r²SCAN", "program": "dft", "energy_above_hull_meV_per_atom": 0, "magnetic_order": "ferromagnetic", "kind_of_order_is_decided_in_this_method": false}, "notes_on_the_results": {"notes": ["The anisotropy is not settled, since the spins' response to spin–orbit coupling comes out unstable. An unstable response may be the method's fault, or the calculated collinear order may be no minimum.", "The remaining notes are on the crystal's structure and ground state.", "The magnetic order is undecided, since the lowest states are too close to rank with confidence."]}, "run_times": {"this_calculation": ["r²SCAN single point with force-theorem magnetic anisotropy, stopped by an error, 3 runs (48 atoms, 24 k-points, spin-polarised): 1.9 to 3.4 min each on 16 vCPUs (AMD EPYC), summing to 7.3 min."]}}